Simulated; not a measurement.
{"formula": "CaMgRh", "space_group": "P-62m", "property": "electric field gradients and quadrupole couplings", "method": {"name": "r²SCAN", "program": "dft", "known_error": "In our tests on 74 crystals, 83 quadrupole couplings of various elements lay typically 10% from the measured ones, and within 25% four times in five, though small ones can be far off."}, "notes": ["The gradients are for atoms at rest. Vzz is the tensor's principal value of largest size. A coupling is the size of eQVzz/h, for the isotope's tabulated quadrupole moment Q (Stone, IAEA, INDC(NDS)-0833, 2021). A site's number counts its element's sites in the structure's order."], "caution": "Some of these results are doubtful; see the notes after them.", "structure": {"cell": {"a": 7.134, "c": 4.267}, "sites": [["Ca", "3f", 0.4171, 0, 0], ["Mg", "3g", 0.7561, 0, 0.5], ["Rh", "1a", 0, 0, 0], ["Rh", "2d", "1/3", "2/3", 0.5]], "relaxed_in": "r²SCAN", "starting_structure": "a calculated one from the Alexandria database"}, "values": {"sites": {"Ca": {"Vzz_1e21_V_per_m2": -0.82, "asymmetry": 0.81, "isotope": "43Ca", "quadrupole_coupling_size_MHz": 0.807, "highest_NQR_line_MHz": 0.161}, "Mg": {"Vzz_1e21_V_per_m2": -0.79, "asymmetry": 0.12, "Vzz_axis": "at right angles to c", "isotope": "25Mg", "quadrupole_coupling_size_MHz": 3.81, "highest_NQR_line_MHz": 1.14}, "Rh1": {"Vzz_1e21_V_per_m2": -1.56, "asymmetry": 0.0}, "Rh2": {"Vzz_1e21_V_per_m2": 1.9, "asymmetry": 0.0}}}, "ground_state": {"method": "r²SCAN", "program": "dft", "energy_above_hull_meV_per_atom": 20, "magnetic_order": "none"}, "notes_on_the_results": {"notes": ["Among the atoms of Mg, Vzz lies along 3 different directions.", "At Ca, Rh1 and Rh2, a coarser mesh of k-points may change the gradient by up to a quarter, or by 0.04 × 10²¹ V/m² where it is small.", "Where the asymmetry is near 1, Vzz's sign and axis say little.", "The remaining notes are on the crystal's structure and ground state.", "Another structure of this formula, one from OQMD in space group Pnma, lies 13 meV per atom below the crystal."]}, "run_times": {"this_property": ["r²SCAN single point with electric field gradients (9 atoms, 2,736 k-points): 19 s on 16 vCPUs (AMD EPYC).", "r²SCAN single point with electric field gradients (9 atoms, 1,215 k-points): 32 s on 4 vCPUs (AMD EPYC).", "Together these used 7.2 vCPU-minutes."]}}